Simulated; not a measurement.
{"series": "Ions by the loss of NH2 from ZrCl₄₋ₙ(NH2)ₙ, in the gas", "what_changes": "the number of Cl ligands that NH2 replaces, n", "about": "These values are gathered from the members' own records, and the series may have further members that aren't given here. A pair of members is compared in the methods that have both. The methods disagree on it if two put it in opposite orders, each by more than any stated margin, and it's otherwise too close to tell if one is within that margin. Signs are counted likewise. A percentage is null where the mean size is within the margin. Agreement between methods doesn't show that they're right.", "quantities": [{"quantity": "the threshold at 0 K of dissociative attachment, with the electron on what is lost, in eV", "methods_and_checks": ["A threshold is the least energy that an electron has to bring for the parts at rest, with no barrier or resonance calculated, and a negative one means that the step gives out energy. Single points in PySCF, in a triple-zeta basis with diffuse functions (quadruple zeta for CCSD(T)), on ωB97X-D3(BJ) structures, with a shared spin–orbit shift and, unless the value is vertical, zero-point energy. A member may never have been made. Each ion has the lowest form that any start reached. Other isomers weren't searched for, and may lie lower. Thresholds of attachment aren't checked against measurements."], "members": [{"member": "e⁻ + ZrCl3(NH2) → ZrCl3 + NH2⁻", "ωB97M-V": 3.56, "PBE0-D3(BJ)": 3.62, "r²SCAN-D4": 3.59, "B2GP-PLYP-D3(BJ)": 3.63, "CCSD(T)": 3.55}, {"member": "e⁻ + ZrCl2(NH2)2 → ZrCl2(NH2) + NH2⁻", "ωB97M-V": 3.55, "PBE0-D3(BJ)": 3.59, "r²SCAN-D4": 3.53, "B2GP-PLYP-D3(BJ)": 3.61, "CCSD(T)": 3.52}, {"member": "e⁻ + ZrCl(NH2)3 → ZrCl(NH2)2 + NH2⁻", "ωB97M-V": 3.59, "PBE0-D3(BJ)": 3.59, "r²SCAN-D4": 3.53, "B2GP-PLYP-D3(BJ)": 3.63, "CCSD(T)": 3.55}, {"member": "e⁻ + Zr(NH2)4 → Zr(NH2)3 + NH2⁻", "ωB97M-V": 3.6, "PBE0-D3(BJ)": 3.56, "r²SCAN-D4": 3.48, "B2GP-PLYP-D3(BJ)": 3.61, "CCSD(T)": 3.53}], "agreement": {"margin": 0.05, "all methods": {"on_each_member's_sign": {"agree": 4, "disagree": 0}, "on_each_pair's_order": {"agree": 0, "disagree": 0, "too_close_to_tell": 6}}, "PBE0-D3(BJ) against ωB97M-V": {"on_each_member's_sign": {"agree": 4, "disagree": 0}, "on_each_pair's_order": {"agree": 0, "disagree": 0, "too_close_to_tell": 6}, "mean_difference": 0.015, "mean_absolute_difference_as_percent_of_the_mean_size": 1.0, "mean_absolute_difference_in_changes_between_members_as_percent_of_their_mean_size": null}, "r²SCAN-D4 against ωB97M-V": {"on_each_member's_sign": {"agree": 4, "disagree": 0}, "on_each_pair's_order": {"agree": 0, "disagree": 0, "too_close_to_tell": 6}, "mean_difference": -0.0425, "mean_absolute_difference_as_percent_of_the_mean_size": 1.6, "mean_absolute_difference_in_changes_between_members_as_percent_of_their_mean_size": null}, "B2GP-PLYP-D3(BJ) against ωB97M-V": {"on_each_member's_sign": {"agree": 4, "disagree": 0}, "on_each_pair's_order": {"agree": 0, "disagree": 0, "too_close_to_tell": 6}, "mean_difference": 0.045, "mean_absolute_difference_as_percent_of_the_mean_size": 1.3, "mean_absolute_difference_in_changes_between_members_as_percent_of_their_mean_size": null}, "CCSD(T) against ωB97M-V": {"on_each_member's_sign": {"agree": 4, "disagree": 0}, "on_each_pair's_order": {"agree": 0, "disagree": 0, "too_close_to_tell": 6}, "mean_difference": -0.0375, "mean_absolute_difference_as_percent_of_the_mean_size": 1.0, "mean_absolute_difference_in_changes_between_members_as_percent_of_their_mean_size": null}}}, {"quantity": "the threshold at 0 K of dissociative ionisation, in eV", "methods_and_checks": ["A threshold is the least energy that an electron has to bring for the parts at rest, with no barrier or resonance calculated, and a negative one means that the step gives out energy. Single points in PySCF, in a triple-zeta basis with diffuse functions (quadruple zeta for CCSD(T)), on ωB97X-D3(BJ) structures, with a shared spin–orbit shift and, unless the value is vertical, zero-point energy. A member may never have been made. Each ion has the lowest form that any start reached. Other isomers weren't searched for, and may lie lower. The check that follows covers only the members that are marked as within it. On 16 measured thresholds of dissociative ionisation (of halomethanes, three hydrides and three carbonyls), ωB97M-V is off by a mean of 0.25 eV (2.1%), which passes the limit of 3% that was set beforehand, as do its trends."], "members": [{"member": "e⁻ + ZrCl3(NH2) → ZrCl3⁺ + NH2 + 2 e⁻", "ωB97M-V": 12.12, "PBE0-D3(BJ)": 11.97, "r²SCAN-D4": 11.89, "B2GP-PLYP-D3(BJ)": 12.1, "CCSD(T)": 12.16}, {"member": "e⁻ + ZrCl2(NH2)2 → ZrCl2(NH2)⁺ + NH2 + 2 e⁻", "ωB97M-V": 11.37, "PBE0-D3(BJ)": 11.23, "r²SCAN-D4": 11.15, "B2GP-PLYP-D3(BJ)": 11.36, "CCSD(T)": 11.41}, {"member": "e⁻ + ZrCl(NH2)3 → ZrCl(NH2)2⁺ + NH2 + 2 e⁻", "ωB97M-V": 10.69, "PBE0-D3(BJ)": 10.54, "r²SCAN-D4": 10.47, "B2GP-PLYP-D3(BJ)": 10.69, "CCSD(T)": 10.75}, {"member": "e⁻ + Zr(NH2)4 → Zr(NH2)3⁺ + NH2 + 2 e⁻", "ωB97M-V": 9.99, "PBE0-D3(BJ)": 9.82, "r²SCAN-D4": 9.76, "B2GP-PLYP-D3(BJ)": 9.99, "CCSD(T)": 10.07}], "agreement": {"margin": 0.05, "all methods": {"on_each_member's_sign": {"agree": 4, "disagree": 0}, "on_each_pair's_order": {"agree": 6, "disagree": 0}}, "PBE0-D3(BJ) against ωB97M-V": {"on_each_member's_sign": {"agree": 4, "disagree": 0}, "on_each_pair's_order": {"agree": 6, "disagree": 0}, "mean_difference": -0.152, "mean_absolute_difference_as_percent_of_the_mean_size": 1.4, "mean_absolute_difference_in_changes_between_members_as_percent_of_their_mean_size": 1.3}, "r²SCAN-D4 against ωB97M-V": {"on_each_member's_sign": {"agree": 4, "disagree": 0}, "on_each_pair's_order": {"agree": 6, "disagree": 0}, "mean_difference": -0.225, "mean_absolute_difference_as_percent_of_the_mean_size": 2.0, "mean_absolute_difference_in_changes_between_members_as_percent_of_their_mean_size": 0.6}, "B2GP-PLYP-D3(BJ) against ωB97M-V": {"on_each_member's_sign": {"agree": 4, "disagree": 0}, "on_each_pair's_order": {"agree": 6, "disagree": 0}, "mean_difference": -0.0075, "mean_absolute_difference_as_percent_of_the_mean_size": 0.1, "mean_absolute_difference_in_changes_between_members_as_percent_of_their_mean_size": 1.0}, "CCSD(T) against ωB97M-V": {"on_each_member's_sign": {"agree": 4, "disagree": 0}, "on_each_pair's_order": {"agree": 6, "disagree": 0}, "mean_difference": 0.055, "mean_absolute_difference_as_percent_of_the_mean_size": 0.5, "mean_absolute_difference_in_changes_between_members_as_percent_of_their_mean_size": 2.0}}}, {"quantity": "the threshold at 0 K of dissociative attachment, with the electron on what remains, in eV", "methods_and_checks": ["A threshold is the least energy that an electron has to bring for the parts at rest, with no barrier or resonance calculated, and a negative one means that the step gives out energy. Single points in PySCF, in a triple-zeta basis with diffuse functions (quadruple zeta for CCSD(T)), on ωB97X-D3(BJ) structures, with a shared spin–orbit shift and, unless the value is vertical, zero-point energy. A member may never have been made. Each ion has the lowest form that any start reached. Other isomers weren't searched for, and may lie lower. Thresholds of attachment aren't checked against measurements."], "members": [{"member": "e⁻ + ZrCl3(NH2) → ZrCl3⁻ + NH2", "note": "The methods disagree on the spin of ZrCl3⁻: the triplet is lower in PBE0-D3(BJ), by up to 0.02 eV. The relaxed ZrCl3⁻ is taken as the singlet in every method. In the reference determinant of B2GP-PLYP-D3(BJ), ZrCl3⁻ is a mixture of spins (⟨S²⟩ is 0.62, against 0.00 for a pure singlet), which makes B2GP-PLYP-D3(BJ) less sure.", "ωB97M-V": 2.81, "PBE0-D3(BJ)": 2.87, "r²SCAN-D4": 2.84, "B2GP-PLYP-D3(BJ)": 2.98, "CCSD(T)": 2.82}, {"member": "e⁻ + ZrCl2(NH2)2 → ZrCl2(NH2)⁻ + NH2", "ωB97M-V": 3.3, "PBE0-D3(BJ)": 3.38, "r²SCAN-D4": 3.27, "B2GP-PLYP-D3(BJ)": 3.35, "CCSD(T)": 3.23}, {"member": "e⁻ + ZrCl(NH2)3 → ZrCl(NH2)2⁻ + NH2", "ωB97M-V": 3.79, "PBE0-D3(BJ)": 3.78, "r²SCAN-D4": 3.76, "B2GP-PLYP-D3(BJ)": 3.75, "CCSD(T)": 3.63}, {"member": "e⁻ + Zr(NH2)4 → Zr(NH2)3⁻ + NH2", "ωB97M-V": 4.19, "PBE0-D3(BJ)": 4.07, "r²SCAN-D4": 4.03, "B2GP-PLYP-D3(BJ)": 4.06, "CCSD(T)": 3.95}], "agreement": {"margin": 0.05, "all methods": {"on_each_member's_sign": {"agree": 4, "disagree": 0}, "on_each_pair's_order": {"agree": 6, "disagree": 0}}, "PBE0-D3(BJ) against ωB97M-V": {"on_each_member's_sign": {"agree": 4, "disagree": 0}, "on_each_pair's_order": {"agree": 6, "disagree": 0}, "mean_difference": 0.0025, "mean_absolute_difference_as_percent_of_the_mean_size": 1.9, "mean_absolute_difference_in_changes_between_members_as_percent_of_their_mean_size": 14.5}, "r²SCAN-D4 against ωB97M-V": {"on_each_member's_sign": {"agree": 4, "disagree": 0}, "on_each_pair's_order": {"agree": 6, "disagree": 0}, "mean_difference": -0.0475, "mean_absolute_difference_as_percent_of_the_mean_size": 1.8, "mean_absolute_difference_in_changes_between_members_as_percent_of_their_mean_size": 12.3}, "B2GP-PLYP-D3(BJ) against ωB97M-V": {"on_each_member's_sign": {"agree": 4, "disagree": 0}, "on_each_pair's_order": {"agree": 6, "disagree": 0}, "mean_difference": 0.0125, "mean_absolute_difference_as_percent_of_the_mean_size": 2.8, "mean_absolute_difference_in_changes_between_members_as_percent_of_their_mean_size": 21.4}, "CCSD(T) against ωB97M-V": {"on_each_member's_sign": {"agree": 4, "disagree": 0}, "on_each_pair's_order": {"agree": 6, "disagree": 0}, "mean_difference": -0.115, "mean_absolute_difference_as_percent_of_the_mean_size": 3.4, "mean_absolute_difference_in_changes_between_members_as_percent_of_their_mean_size": 18.1}}}]}